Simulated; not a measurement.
{"formula": "C19H17ClO2", "space_group": "P-1", "property": "effective masses", "method": {"name": "r²SCAN+rVV10 without spin–orbit coupling or phonons, as the bare bands' conductivity masses, averaged over each edge's carriers at 300 K", "program": "The DFT code and BoltzTraP2 26.3.1"}, "notes": ["A carrier's mass is the harmonic mean over directions.", "The distance to the next band is the least at one k-point, among the states within 0.1 eV of the edge.", "A density-of-states mass gives the effective density of states at 300 K, and can lie under the conductivity mass where a band isn't parabolic.", "Coordinates of k are in the reciprocal axes of the conventional cell.", "The remaining notes are on the crystal's structure and ground state.", "In a crystal of molecules, the gap in r²SCAN+rVV10 was typically 35 to 45% narrower than by G₀W₀ in our tests."], "values": {"electron_mass_mₑ": 7.2, "electron_masses_by_direction_mₑ": {"at 9° from the normal to the ac plane": 3.4, "at 9° from a": 13, "at 5° from c": 22}, "electron_density_of_states_mass_mₑ": 6.1, "effective_density_of_conduction_states_at_300_K_per_cm3": 3.8e+20, "conduction_bottom_at": "Γ", "distance_to_the_next_conduction_band_eV": 0.09, "hole_mass_mₑ": 15, "hole_masses_by_direction_mₑ": {"at 6° from the normal to the ab plane": 10, "at 9° from the normal to the bc plane": 18, "at 7° from b": 24}, "hole_density_of_states_mass_mₑ": 8.5, "effective_density_of_valence_states_at_300_K_per_cm3": 6.3e+20, "valence_top_at": "zone-boundary point k = (0.5, 0, −0.5)", "distance_to_the_next_valence_band_eV": 0.01}, "structure": {"cell": {"a": 6.59, "b": 10.469, "c": 10.794, "alpha": 101.64, "beta": 90.92, "gamma": 91.5}, "sites": [["C", "2i", 0.0119, 0.4984, 0.2244], ["C", "2i", 0.0121, 0.4236, 0.6568], ["C", "2i", 0.0739, 0.81, 0.9269], ["C", "2i", 0.0843, 0.2687, 0.4195], ["C", "2i", 0.1099, 0.6778, 0.9613], ["C", "2i", 0.1405, 0.5885, 0.8343], ["C", "2i", 0.1414, 0.8506, 0.2166], ["C", "2i", 0.1409, 0.9168, 0.3419], ["C", "2i", 0.1937, 0.4341, 0.5941], ["C", "2i", 0.2818, 0.8804, 0.9344], ["C", "2i", 0.2964, 0.9006, 0.4252], ["C", "2i", 0.2992, 0.7686, 0.1721], ["C", "2i", 0.3121, 0.6993, 0.036], ["C", "2i", 0.3235, 0.5978, 0.7711], ["C", "2i", 0.3482, 0.5204, 0.6522], ["C", "2i", 0.436, 0.779, 0.9539], ["C", "2i", 0.4529, 0.8172, 0.3824], ["C", "2i", 0.4544, 0.7525, 0.2567], ["C", "2i", 0.4946, 0.6883, 0.832], ["H", "2i", 0.0183, 0.3554, 0.9892], ["H", "2i", 0.0578, 0.6857, 0.5979], ["H", "2i", 0.0158, 0.8648, 0.1551], ["H", "2i", 0.0168, 0.9805, 0.3735], ["H", "2i", 0.0556, 0.1979, 0.4795], ["H", "2i", 0.1095, 0.6436, 0.3848], ["H", "2i", 0.1529, 0.5074, 0.176], ["H", "2i", 0.1463, 0.2203, 0.3301], ["H", "2i", 0.2797, 0.9597, 0.0178], ["H", "2i", 0.2963, 0.9512, 0.5232], ["H", "2i", 0.3857, 0.606, 0.0327], ["H", "2i", 0.3781, 0.3692, 0.1463], ["H", "2i", 0.4224, 0.3119, 0.7762], ["H", "2i", 0.4281, 0.1745, -0.004], ["H", "2i", 0.4276, 0.1983, 0.5525], ["H", "2i", 0.4466, 0.2551, 0.2349], ["H", "2i", 0.4898, 0.527, 0.6038], ["O", "2i", 0.085, 0.148, 0.1018], ["O", "2i", 0.2339, 0.3639, 0.4777], ["Cl", "2i", 0.3233, 0.9577, 0.8033]], "relaxed_in": "r²SCAN+rVV10", "starting_structure": "a measured one from the Crystallography Open Database"}, "ground_state": {"method": "r²SCAN+rVV10", "program": "dft", "energy_above_hull_meV_per_atom": 188, "magnetic_order": "none"}, "notes_on_the_results": {"notes": ["The remaining notes are on the crystal's structure and ground state.", "Its volume ends 5% smaller than in the measured structure from which it began. The calculation leaves out thermal and zero-point expansion."], "on_the_method": {"known_error": "We have no test on crystals of molecules or on bands as narrow as its electrons' and holes', whose masses depend strongly on the functional, and whose real carriers often hop as small polarons."}}, "run_times": {"this_property": ["r²SCAN+rVV10 single point with band energies, 5 runs (78 atoms, 18 k-points): from 37 s (bands at 37 k-points) to 2.6 min (bands at 320 k-points) on 16 vCPUs (Intel Xeon), summing to 8.3 min.", "BoltzTraP2, band interpolation and Boltzmann transport (78 atoms, 4 bands, 319 irreducible k-points): 3 s on 4 vCPUs (Intel Xeon).", "Together these used 2.2 vCPU-hours."]}}